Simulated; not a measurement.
{"formula": "C16H15", "space_group": "P-1", "property": "orbital make-up of the electronic states", "method": {"name": "r²SCAN+rVV10, with Löwdin's projections of the states", "program": "our DFT code", "known_error": "In our tests on 61 crystals, our DFT code and VASP agreed within 0.05 eV on a centre and 1 point on a share nine times in ten, but another choice of orbitals often changes a share by 10 to 60% of itself, and typically moves a centre by 0.1 eV, or by 0.3 for an early metal's d and 0.7 for a metal's p."}, "notes": ["Our DFT code projects the states on free atoms' orbitals, made orthogonal by Löwdin's method, and our own script averages over energy, so counts and shares are approximate.", "A shell's centre is the mean energy of the middle 80% of its filled states, over all its element's atoms, and its marks are the means around their 10% and 90% points. Its count includes its share of the bonds, so a formally empty shell has one too.", "Energies are from the valence-band top, and states are counted down to −12 eV, or −17 for C 2p. A shell may have gaps between its marks, so its centre is a mean and needn't be a level. Weight in a distant band can pull a mark far out, and the centre too.", "The shares of the highest filled and the lowest empty state are means over any states that are degenerate with them. Those within 0.3 eV can differ, since a flatter band nearby can outweigh that state.", "The rest of the states lies in shells that aren't named, such as most elements' outer s, or in no orbital, as between the atoms."], "caution": "The crystal's structure or ground state is in some doubt; see the notes after the results.", "values": {"filled_shells": {"C 2p": {"electrons_per_atom": 3.1, "centre_eV": -6.14, "lower_mark_eV": -11.9, "upper_mark_eV": -2.3}, "H 1s": {"electrons_per_atom": 0.7, "centre_eV": -6.23, "lower_mark_eV": -9.6, "upper_mark_eV": -4.1}}, "shares_within_0.3_eV_of_the_valence_band_top_percent": {"C 2p": 98, "the rest": 1}, "shares_within_0.3_eV_of_the_conduction_band_bottom_percent": {"C 2p": 98, "the rest": 2}, "shares_of_the_highest_filled_state_percent": {"C 2p": 99, "the rest": 1}, "shares_of_the_lowest_empty_state_percent": {"C 2p": 98, "the rest": 2}}, "structure": {"cell": {"a": 8.011, "b": 8.686, "c": 9.062, "alpha": 118.63, "beta": 92.65, "gamma": 101.54}, "sites": [["C", "2i", 0.0553, 0.4068, 0.1648], ["C", "2i", 0.0567, 0.8883, 0.1677], ["C", "2i", 0.0793, 0.2587, 0.8603], ["C", "2i", 0.0814, 0.7432, 0.8713], ["C", "2i", 0.1094, 0.5602, 0.3291], ["C", "2i", 0.1352, 0.8915, 0.035], ["C", "2i", 0.1366, 0.4073, 0.0288], ["C", "2i", 0.1559, 0.2681, 0.7267], ["C", "2i", 0.2426, 0.7081, 0.3618], ["C", "2i", 0.2699, 0.5594, 0.0602], ["C", "2i", 0.2821, 0.0481, 0.0701], ["C", "2i", 0.2884, 0.4154, 0.7563], ["C", "2i", 0.2978, 0.8674, 0.5389], ["C", "2i", 0.3197, 0.708, 0.2275], ["C", "2i", 0.343, 0.5601, 0.9218], ["C", "2i", 0.3639, 0.4237, 0.6112], ["H", "2i", 0.0446, 0.5625, 0.4325], ["H", "2i", 0.0992, 0.0033, 0.2962], ["H", "2i", 0.111, 0.1553, 0.5976], ["H", "2i", 0.1433, 0.7437, 0.7674], ["H", "2i", 0.1895, 0.8883, 0.6089], ["H", "2i", 0.2632, 0.176, 0.1699], ["H", "2i", 0.2913, 0.4862, 0.559], ["H", "2i", 0.2956, 0.0595, 0.9561], ["H", "2i", 0.3528, 0.9919, 0.5371], ["H", "2i", 0.3602, 0.2886, 0.5067], ["H", "2i", 0.3962, 0.8478, 0.6121], ["H", "2i", 0.4043, 0.0312, 0.1122], ["H", "2i", 0.4222, 0.8235, 0.2506], ["H", "2i", 0.4475, 0.675, 0.9466], ["H", "2i", 0.4979, 0.5037, 0.6521]], "relaxed_in": "r²SCAN+rVV10", "starting_structure": "a measured one from the Crystallography Open Database"}, "ground_state": {"method": "r²SCAN+rVV10", "program": "our DFT code", "energy_above_hull_meV_per_atom": 110, "magnetic_order": "none"}, "notes_on_the_results": {"notes": ["The remaining notes are on the crystal's structure and ground state.", "The crystal's relaxation began in space group P1 with 62 atoms in the primitive cell, and ended within 0.03 Å of the higher symmetry of space group P-1.", "In our tests on crystals of molecules, so narrow a gap in r²SCAN+rVV10 was typically 25 to 40% narrower than HSE06's, which may itself be too narrow."]}, "run_times": {"this_property": ["Our DFT code, r²SCAN+rVV10 single point with density of states (62 atoms, 4×4×4 k-mesh, 392-point k-mesh for the density of states): 4.3 min on 16 vCPUs (AMD EPYC)."]}}